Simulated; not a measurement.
{"formula": "Er2Mo3Si4", "space_group": "P2_1/c", "property": "Bader charges", "method": {"name": "r²SCAN, with Bader's analysis of the density", "program": "our DFT code", "known_error": "In our tests on ten compounds of lanthanides with 4f in the core, our DFT code's charge on the lanthanide was 0.03 to 0.08 e higher than VASP's, and no other element's differed by more."}, "notes": ["Sites are numbered by element in the order of the structure's list, and are given only where an element's atoms differ by 0.05 e or more.", "A Bader charge is not an oxidation state: in a salt it's usually smaller, and in an alloy it also counts how the atoms share the space.", "Our own script averages the atoms' charges, and gives any maximum of the density on a bond between two like atoms of a non-metal or metalloid to those atoms.", "Electrons between the atoms, as in an electride, count as an atom's unless the density has a maximum there.", "The remaining notes are on the crystal's structure and ground state.", "A real form can lie above another if it is made at high pressure or temperature. DFT can also misrank two forms, as r²SCAN puts rutile above anatase, and hcp Co above bcc.", "Er is calculated as trivalent, with its 4f electrons held in the core, so their moment and levels are left out. Its PAW file is pslibrary's, regenerated with an added f projector that was set by agreement with VASP."], "caution": "The crystal's structure or ground state is in some doubt; see the notes after the results.", "structure": {"cell": {"a": 6.812, "b": 6.874, "c": 6.691, "beta": 108.86}, "sites": [["Er", "4e", 0.3086, 0.1703, 0.4377], ["Mo", "2a", 0, 0, 0], ["Mo", "4e", 0.2511, 0.6631, 0.2515], ["Si", "4e", 0.0043, 0.6311, 0.8722], ["Si", "4e", 0.4109, 0.544, 0.6327]], "relaxed_in": "r²SCAN", "starting_structure": "a calculated one from the Materials Project"}, "values": {"mean_charges_e": {"Er": 1.47, "Mo": 0.19, "Si": -0.88}, "charges_of_unlike_sites_e": {"Mo1": 0.25, "Mo2": 0.16, "Si1": -0.81, "Si2": -0.95}, "mean_basin_volumes_Å3": {"Er": 14.6, "Mo": 16.6, "Si": 17.4}}, "ground_state": {"method": "r²SCAN", "program": "our DFT code", "energy_above_hull_meV_per_atom": 6, "magnetic_order_without_4f_moments": "none"}, "notes_on_the_results": {"notes": ["The remaining notes are on the crystal's structure and ground state.", "The crystal lies 6 meV per atom above another structure of this formula, one built by analogy with a form of Lu₂Mo₃Si₄, in space group Pnma."]}, "run_times": {"this_property": ["Our DFT code, r²SCAN single point with Bader charges (18 atoms, 336 k-points): 36 s on 16 vCPUs (AMD EPYC)."]}}